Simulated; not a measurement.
{"material": "HfO2 with Ce on 6.25% of the cation sites, as a (001) film at -3% biaxial strain", "series": ["Fluorite oxides with 2 Ce on cation sites, in a cell of 32 formula units, as a (001) film at -3% strain: the host changes", "HfO2 with 2 X on cation sites, in a cell of 32 formula units, as a (001) film at -3% strain: the element X changes", "HfO2 with 2 Ce on cation sites, in a cell of 32 formula units, as a (001) film: the strain changes"], "method": "Plane-wave PAW DFT in our DFT code, with static nuclei, in a neutral periodic cell of 32 formula units, Hf30Ce2O64. Structures were searched with the learned potential PET-MAD, which also proposed the steps, and relaxed on r²SCAN+rVV10's forces at the k-point (¼, ¼, ¼). Values in r²SCAN, PBEsol and LDA are each relaxed again in that functional, on its own lattice, and HSE06's are single points on the r²SCAN+rVV10 structures. Energies, gaps and charges are taken on four k-points that include Γ, after a search for lower electronic states, which also tries spin in the main method, and in the others if the gap is narrow. A gap is between the last filled and the first empty level there, a defect's included. The smooth cutoff is centred at 570 eV, or 510 eV in HSE06. The film is a bulk cell with no surfaces, whose plane is held at this strain from the same composition's stress-free polar phase (positive is tensile). It can stretch and shear out of that plane. The polar phase's long axis is a, its polar and spacer layers alternate along b, and its polar axis is c. Space groups are those of the pure oxides. Each phase was tested for a plateau by relaxing its atoms further, towards 0.001 eV/Å, and then its cell if they moved, and any fall of over 0.5 meV per formula unit was kept. The cations are in one fixed quasi-random arrangement. Coordinations are Hoppe's effective ones, with their weighted bond lengths. The search for the tetragonal phase leans against forms in which Hf and Zr lose their eighth bond, and of two searches for a sevenfold phase, one that keeps it whole is preferred to one that half collapses. Each rival phase is clamped to the same plane, in the lowest of the orientations that fit it best. The polar phase has the film's named orientation, and is listed again in its own lowest one, which is the fair match for its rivals. Lattices are in the first one's axes. The orientations that are tried follow the pure phase's shape and symmetry, so with dopants or vacancies an untried one can lie lower. The other methods keep the main one's orientations, which needn't be their lowest, as the functionals differ in how far they favour a denser one. A phase that wasn't found may last in an orientation that fits less well. Two cells' levels are lined up by the mean electrostatic potential at their O atoms. There is no vibrational, surface or interface energy.", "known_errors": ["The checks against measurements give mean differences, for r²SCAN+rVV10 unless another method is named. Our marks were set beforehand. A value's is in brackets, and changes between compositions or stresses have to be within 50% of their size, with 80% going the right way.", "The polar phase's lattice constants, against measured ones of HfO2 with Ce, Y or Zr and of ZrO2: 0.6% off on 16 values (mark 1%). This met our marks.", "The HSE06 gap, against a film of Hf0.5Zr0.5O2: 6% too high on 1 value (mark 10%). This met our marks.", "The tetragonal phase's energy over the monoclinic's at 0 K, against the heats of that change in hot HfO2 and ZrO2: 28% too high on 2 values (mark 30%); the change is 98% off. This missed our marks.", "Whether the dopants with which one lab found a high remanent polarisation (Y, La, Sr, Ba, Nd, Sm and Er) favour polar over monoclinic HfO2, at 6.25%, more than those with a low one (Al, Ga, In, Mg, Co and Ni): 42 of 42 pairs go the right way. This met our marks. The order within either group wasn't tested.", "Which way HfO2's phases move with more Y, Sr, Ba, Mg or Ce, against experiment: 5 of 6 go the right way. This met our marks. The wrong one is Mg's.", "Other dopants weren't checked, nor the effects of vacancies or strain.", "VASP's r²SCAN+rVV10 differs by 6% on 23 energies (of 36 meV per formula unit on average).", "In undoped crystals, on 33 energies (of 47 meV per formula unit on average), the differences from the RPA are 6% for r²SCAN+rVV10, 33% for r²SCAN, 13% for PBEsol, 35% for LDA and 50% for HSE06.", "A doped cell's stress-free phases are searched twice, the second time harder. So a lower form may remain.", "Another quasi-random arrangement of the dopants changed 84 energies between phases by 24% on average, and 28 meV per formula unit at most."], "energy_over_the_polar_phase_meV_per_formula_unit": {"monoclinic (P2₁/c)": {"r²SCAN+rVV10": -18.3, "r²SCAN": -36.2, "PBEsol": -34.0, "LDA": -20.3, "HSE06": -42.7, "methods_agree_on_the_sign": "yes"}, "antipolar orthorhombic (Pbca)": {"r²SCAN+rVV10": -90.4, "r²SCAN": -83.7, "PBEsol": -83.8, "LDA": -88.8, "HSE06": -93.5, "methods_agree_on_the_sign": "yes"}, "tetragonal (P4₂/nmc)": {"r²SCAN+rVV10": 32.1, "r²SCAN": 34.5, "PBEsol": 25.7, "LDA": 15.3, "HSE06": 20.1, "methods_agree_on_the_sign": "yes"}, "non-polar orthorhombic (Pbcn)": {"r²SCAN+rVV10": -1.5, "r²SCAN": -44.4, "PBEsol": -0.7, "LDA": 55.4, "HSE06": -75.5, "methods_agree_on_the_sign": "no"}, "best-oriented polar": {"r²SCAN+rVV10": -64.7, "r²SCAN": -62.3, "PBEsol": -61.4, "LDA": -64.1, "HSE06": -72.9, "methods_agree_on_the_sign": "yes"}}, "lowest_of_these": {"r²SCAN+rVV10": "antipolar", "r²SCAN": "antipolar", "PBEsol": "antipolar", "LDA": "antipolar", "HSE06": "antipolar"}, "changes": {"from": "HfO2 with Ce on 6.25% of the cation sites, as a (001) film at 0% biaxial strain", "the monoclinic (P2₁/c) phase's energy over that of the polar phase in the film's named orientation, in meV per formula unit": {"r²SCAN+rVV10": 4.0, "r²SCAN": 0.9, "PBEsol": 4.9, "LDA": 7.3, "HSE06": 1.2, "methods_agree_on_the_sign": "too close to tell"}, "the antipolar orthorhombic (Pbca) phase's energy over that of the polar phase in the film's named orientation, in meV per formula unit": {"r²SCAN+rVV10": -77.0, "r²SCAN": -74.5, "PBEsol": -73.1, "LDA": -76.0, "HSE06": -87.0, "methods_agree_on_the_sign": "yes"}, "the tetragonal (P4₂/nmc) phase's energy over that of the polar phase in the film's named orientation, in meV per formula unit": {"r²SCAN+rVV10": -39.7, "PBEsol": -39.7, "LDA": -44.6, "HSE06": -47.9, "methods_agree_on_the_sign": "yes", "note": "The other case's record lists a doubt on this."}, "the non-polar orthorhombic (Pbcn) phase's energy over that of the polar phase in the film's named orientation, in meV per formula unit": {"r²SCAN+rVV10": -82.6, "r²SCAN": -84.3, "PBEsol": -77.9, "HSE06": -85.7, "methods_agree_on_the_sign": "yes among these, but there is no value in LDA", "note": "The other case's record lists a doubt on this."}, "the best-oriented polar phase's energy over that of the polar phase in the film's named orientation, in meV per formula unit": {"r²SCAN+rVV10": -64.7, "r²SCAN": -62.3, "PBEsol": -61.4, "LDA": -64.1, "HSE06": -72.9, "methods_agree_on_the_sign": "yes"}, "the polar phase's gap, in eV": {"r²SCAN+rVV10": 0.13, "r²SCAN": 0.13, "PBEsol": 0.11, "LDA": 0.08, "HSE06": 0.17, "methods_agree_on_the_sign": "yes"}, "the polar phase's last filled and first empty levels, in eV": {"HSE06": [0.07, 0.24]}}, "phases": {"polar orthorhombic (Pca2₁)": {"search": "PET-MAD relaxed 17 starts, of which 17 kept this phase, and r²SCAN+rVV10 refined 1.", "r²SCAN+rVV10": {"a_b_c_A": [5.094, 4.895, 5.182], "angles_deg": [89.6, 90.0, 90.0], "volume_per_cation_site_A3": 32.3, "by_element": {"Ce": {"coordination": 6.6, "bond_A": 2.234, "bader_charge_e": 2.4}, "Hf": {"coordination": 6.8, "bond_A": 2.11, "bader_charge_e": 2.72}, "O": {"coordination": 3.4, "bond_A": 2.113, "bader_charge_e": -1.35}}, "mean_anion_shifts_from_fluorite_A": {"tetragonal_along_a": 0.332, "polar_along_c": 0.297, "antipolar_along_c": 0.302}, "mean_stress_in_the_plane_GPa": -15.7, "rms_shift_from_the_pure_phase_A": 0.1}, "r²SCAN": {"a_b_c_A": [5.11, 4.906, 5.194], "angles_deg": [89.6, 90.0, 90.0]}, "PBEsol": {"a_b_c_A": [5.09, 4.894, 5.182], "angles_deg": [89.6, 90.0, 90.0]}, "LDA": {"a_b_c_A": [5.044, 4.856, 5.142], "angles_deg": [89.5, 90.0, 90.0]}, "gap_eV": {"r²SCAN+rVV10": 2.51, "r²SCAN": 2.47, "PBEsol": 2.2, "LDA": 2.24, "HSE06": 4.18}}, "monoclinic (P2₁/c)": {"search": "PET-MAD relaxed 20 starts, of which 20 kept this phase, and r²SCAN+rVV10 refined 4.", "r²SCAN+rVV10": {"a_b_c_A": [5.094, 4.895, 5.41], "angles_deg": [97.5, 90.0, 90.0], "volume_per_cation_site_A3": 33.43, "by_element": {"Ce": {"coordination": 6.5, "bond_A": 2.216, "bader_charge_e": 2.4}, "Hf": {"coordination": 6.6, "bond_A": 2.101, "bader_charge_e": 2.71}, "O": {"coordination": 3.4, "bond_A": 2.106, "bader_charge_e": -1.34}}, "mean_stress_in_the_plane_GPa": -14.7}, "r²SCAN": {"a_b_c_A": [5.11, 4.906, 5.452], "angles_deg": [97.7, 90.0, 90.0]}, "PBEsol": {"a_b_c_A": [5.09, 4.894, 5.427], "angles_deg": [97.9, 90.0, 90.0]}, "LDA": {"a_b_c_A": [5.044, 4.856, 5.37], "angles_deg": [97.9, 90.0, 90.0]}, "gap_eV": {"r²SCAN+rVV10": 2.68, "r²SCAN": 2.62, "PBEsol": 2.36, "LDA": 2.42, "HSE06": 4.36}, "last_filled_and_first_empty_levels'_shifts_from_the_polar_phase_eV": {"HSE06": [-0.1, 0.07]}}, "antipolar orthorhombic (Pbca)": {"search": "PET-MAD relaxed 17 starts, of which 17 kept this phase, and r²SCAN+rVV10 refined 1.", "r²SCAN+rVV10": {"a_b_c_A": [5.094, 4.895, 5.286], "angles_deg": [90.0, 90.2, 90.0], "volume_per_cation_site_A3": 32.95, "by_element": {"Ce": {"coordination": 6.7, "bond_A": 2.251, "bader_charge_e": 2.41}, "Hf": {"coordination": 6.8, "bond_A": 2.13, "bader_charge_e": 2.73}, "O": {"coordination": 3.4, "bond_A": 2.133, "bader_charge_e": -1.35}}, "mean_stress_in_the_plane_GPa": -4.1}, "r²SCAN": {"a_b_c_A": [5.11, 4.906, 5.296], "angles_deg": [90.0, 90.2, 90.0]}, "PBEsol": {"a_b_c_A": [5.09, 4.894, 5.284], "angles_deg": [90.0, 90.2, 90.0]}, "LDA": {"a_b_c_A": [5.044, 4.856, 5.243], "angles_deg": [90.0, 90.2, 90.0]}, "gap_eV": {"r²SCAN+rVV10": 2.62, "r²SCAN": 2.58, "PBEsol": 2.32, "LDA": 2.37, "HSE06": 4.25}, "last_filled_and_first_empty_levels'_shifts_from_the_polar_phase_eV": {"HSE06": [-0.21, -0.14]}}, "tetragonal (P4₂/nmc)": {"search": "PET-MAD relaxed 18 starts, of which 18 kept this phase, and r²SCAN+rVV10 refined 2.", "r²SCAN+rVV10": {"a_b_c_A": [5.094, 4.895, 5.246], "volume_per_cation_site_A3": 32.7, "by_element": {"Ce": {"coordination": 7.4, "bond_A": 2.27, "bader_charge_e": 2.41}, "Hf": {"coordination": 6.5, "bond_A": 2.122, "bader_charge_e": 2.73}, "O": {"coordination": 3.3, "bond_A": 2.13, "bader_charge_e": -1.36}}, "mean_stress_in_the_plane_GPa": -9.4, "rms_shift_from_the_pure_phase_A": 0.06, "share_of_Hf_and_Zr_with_eight_bonds_of_those_that_vacancies_allow": 1}, "r²SCAN": {"a_b_c_A": [5.11, 4.906, 5.272], "angles_deg": [89.9, 90.0, 90.0]}, "PBEsol": {"a_b_c_A": [5.09, 4.894, 5.233]}, "LDA": {"a_b_c_A": [5.044, 4.856, 5.167]}, "gap_eV": {"r²SCAN+rVV10": 2.74, "r²SCAN": 2.67, "PBEsol": 2.41, "LDA": 2.49, "HSE06": 4.29}, "last_filled_and_first_empty_levels'_shifts_from_the_polar_phase_eV": {"HSE06": [-0.12, -0.01]}}, "non-polar orthorhombic (Pbcn)": {"search": "PET-MAD relaxed 17 starts, of which 17 kept this phase, and r²SCAN+rVV10 refined 1.", "r²SCAN+rVV10": {"a_b_c_A": [5.094, 4.895, 5.788], "volume_per_cation_site_A3": 36.08, "by_element": {"Ce": {"coordination": 5.7, "bond_A": 2.216, "bader_charge_e": 2.43}, "Hf": {"coordination": 5.8, "bond_A": 2.069, "bader_charge_e": 2.73}, "O": {"coordination": 2.9, "bond_A": 2.075, "bader_charge_e": -1.36}}, "mean_stress_in_the_plane_GPa": -6.5}, "r²SCAN": {"a_b_c_A": [5.11, 4.906, 5.818]}, "PBEsol": {"a_b_c_A": [5.09, 4.894, 5.796]}, "LDA": {"a_b_c_A": [5.044, 4.856, 5.715], "angles_deg": [90.0, 90.1, 90.0]}, "gap_eV": {"r²SCAN+rVV10": 2.57, "r²SCAN": 2.54, "PBEsol": 2.3, "LDA": 2.33, "HSE06": 4.29}, "last_filled_and_first_empty_levels'_shifts_from_the_polar_phase_eV": {"HSE06": [-0.35, -0.25]}}, "best-oriented polar": {"search": "PET-MAD relaxed 18 starts, of which 18 kept this phase, and r²SCAN+rVV10 refined 1.", "r²SCAN+rVV10": {"a_b_c_A": [5.094, 4.895, 5.31], "volume_per_cation_site_A3": 33.1, "by_element": {"Ce": {"coordination": 6.6, "bond_A": 2.248, "bader_charge_e": 2.41}, "Hf": {"coordination": 6.8, "bond_A": 2.125, "bader_charge_e": 2.73}, "O": {"coordination": 3.4, "bond_A": 2.129, "bader_charge_e": -1.35}}, "mean_stress_in_the_plane_GPa": -5.3}, "r²SCAN": {"a_b_c_A": [5.11, 4.906, 5.326]}, "PBEsol": {"a_b_c_A": [5.09, 4.894, 5.307]}, "LDA": {"a_b_c_A": [5.044, 4.856, 5.262]}, "gap_eV": {"r²SCAN+rVV10": 2.48, "r²SCAN": 2.44, "PBEsol": 2.18, "LDA": 2.23, "HSE06": 4.13}, "last_filled_and_first_empty_levels'_shifts_from_the_polar_phase_eV": {"HSE06": [-0.09, -0.14]}}}, "r²SCAN+rVV10_structure_of_the_polar_phase": {"cell_A": [[10.188, 0.0, 0.0], [0.0, 9.789, 0.0], [-0.003, 0.076, 10.363]], "fractional_positions": {"Ce": "0.0110 0.9994 0.0078; 0.2400 0.5023 0.2567", "Hf": "0.0166 0.0117 0.4993; 0.9817 0.2419 0.2516; 0.9822 0.2407 0.7510; 0.0165 0.5119 0.9978; 0.0137 0.5122 0.5045; 0.9820 0.7380 0.2520; 0.9827 0.7381 0.7454; 0.2376 0.0122 0.2549; 0.2319 0.0116 0.7479; 0.2674 0.2367 0.9946; 0.2679 0.2392 0.5029; 0.2328 0.5095 0.7499; 0.2687 0.7376 0.9984; 0.2673 0.7451 0.5036; 0.5180 0.0090 0.9977; 0.5186 0.0122 0.4997; 0.4858 0.2380 0.2460; 0.4838 0.2396 0.7499; 0.5159 0.5092 0.9983; 0.5166 0.5119 0.5000; 0.4844 0.7450 0.2493; 0.4828 0.7411 0.7496; 0.7340 0.0112 0.2499; 0.7333 0.0102 0.7484; 0.7653 0.2440 0.9992; 0.7678 0.2419 0.4997; 0.7316 0.5114 0.2498; 0.7315 0.5097 0.7477; 0.7648 0.7354 0.9965; 0.7655 0.7422 0.4997", "O": "0.1332 0.1507 0.1291; 0.1226 0.1553 0.3763; 0.1276 0.1508 0.6243; 0.1244 0.1523 0.8701; 0.0592 0.4133 0.1794; 0.1828 0.4161 0.4559; 0.0595 0.4181 0.6913; 0.1876 0.4154 0.9370; 0.1223 0.6597 0.1200; 0.1181 0.6536 0.3810; 0.1298 0.6495 0.6255; 0.1209 0.6481 0.8722; 0.0658 0.9182 0.2113; 0.1907 0.9219 0.4434; 0.0628 0.9144 0.6837; 0.1908 0.9095 0.9271; 0.3817 0.0975 0.1227; 0.3739 0.1067 0.3751; 0.3805 0.1032 0.6235; 0.3717 0.0991 0.8724; 0.3190 0.3284 0.1706; 0.4269 0.3481 0.4194; 0.3137 0.3356 0.6850; 0.4365 0.3365 0.9296; 0.3869 0.6099 0.1207; 0.3751 0.6140 0.3817; 0.3795 0.6027 0.6263; 0.3704 0.6011 0.8738; 0.3134 0.8385 0.1833; 0.4358 0.8441 0.4307; 0.3149 0.8382 0.6837; 0.4386 0.8358 0.9324; 0.6299 0.1487 0.1236; 0.6215 0.1513 0.3745; 0.6304 0.1498 0.6242; 0.6190 0.1482 0.8746; 0.5624 0.4149 0.1810; 0.6833 0.4142 0.4334; 0.5629 0.4128 0.6801; 0.6845 0.4142 0.9303; 0.6310 0.6502 0.1251; 0.6202 0.6507 0.3746; 0.6284 0.6497 0.6244; 0.6194 0.6476 0.8735; 0.5680 0.9144 0.1819; 0.6861 0.9147 0.4298; 0.5640 0.9142 0.6813; 0.6883 0.9129 0.9316; 0.8746 0.1119 0.1311; 0.8707 0.1032 0.3761; 0.8798 0.1028 0.6241; 0.8631 0.1094 0.8709; 0.8113 0.3403 0.1843; 0.9349 0.3406 0.4314; 0.8137 0.3389 0.6801; 0.9366 0.3362 0.9355; 0.8773 0.6021 0.1237; 0.8684 0.6042 0.3741; 0.8766 0.6029 0.6238; 0.8692 0.5966 0.8720; 0.8233 0.8464 0.1698; 0.9350 0.8376 0.4360; 0.8129 0.8377 0.6804; 0.9323 0.8259 0.9210"}}, "run_times": ["one phase's search with PET-MAD, and its r²SCAN+rVV10 relaxations in our DFT code, 10 runs (96 atoms): 197 to 519 s each on 4 vCPUs (AMD EPYC).", "tighter r²SCAN+rVV10 relaxations of the phases in our DFT code, 7 runs (96 atoms): 58 to 197 s each on 8 vCPUs (AMD EPYC, Intel Xeon).", "one phase's r²SCAN+rVV10 relaxations in our DFT code as a clamped film, with starts and steps from PET-MAD, 6 runs (96 atoms): 189 to 365 s each on 8 vCPUs (AMD EPYC, Intel Xeon).", "r²SCAN+rVV10 single points in our DFT code, with a search for lower electronic states and Bader charges (96 atoms): 2,159 s on 8 vCPUs (Intel Xeon).", "the phases, bands and saddle relaxed again in r²SCAN, in our DFT code, with steps from PET-MAD (96 atoms): 2,784 s on 8 vCPUs (Intel Xeon).", "tighter r²SCAN relaxations of the phases in our DFT code (96 atoms): 507 s on 8 vCPUs (Intel Xeon).", "r²SCAN single points in our DFT code, with a search for lower electronic states (96 atoms): 1,032 s on 8 vCPUs (Intel Xeon).", "the phases, bands and saddle relaxed again in PBEsol, in our DFT code, with steps from PET-MAD (96 atoms): 4,598 s on 8 vCPUs (Intel Xeon).", "tighter PBEsol relaxations of the phases in our DFT code (96 atoms): 364 s on 8 vCPUs (Intel Xeon).", "PBEsol single points in our DFT code, with a search for lower electronic states (96 atoms): 1,870 s on 8 vCPUs (Intel Xeon).", "the phases, bands and saddle relaxed again in LDA, in our DFT code, with steps from PET-MAD (96 atoms): 3,690 s on 8 vCPUs (Intel Xeon).", "tighter LDA relaxations of the phases in our DFT code (96 atoms): 403 s on 8 vCPUs (Intel Xeon).", "LDA single points in our DFT code, with a search for lower electronic states (96 atoms): 672 s on 8 vCPUs (Intel Xeon).", "HSE06 single points in our DFT code, with a search for lower electronic states (96 atoms): 7,032 s on 16 vCPUs (AMD EPYC)."]}